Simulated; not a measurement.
{"formula": "RuIrO4", "space_group": "I4_1md", "property": "magnetic ground state among collinear orders", "method": {"name": "r²SCAN", "program": "dft", "known_error": "On oxides and halides that come out as metals without a U in our tests, it told rightly whether a magnet has a net moment or is an antiferromagnet in 25 of 44, and gave moments to 32 of 38 that have no magnetic order. Its competing phases and elements may have used one too. Put on one zero, their energies agreed within 0.13 meV per atom in nine of ten, but about one magnetic run in fifty ended in another state."}, "notes": ["The moments are spins alone, and a site's is that within a sphere whose radius is about 0.4 of its atom's shortest bond. That holds only a third to three quarters of a 4d or 5d ion's spin.", "The values with spin–orbit coupling rest on a further run, with no atom moved and the spins started along c. All the others leave it out.", "Without a U, r²SCAN can turn an insulating oxide or halide with moments into a metal.", "The magnetic orders were compared without spin–orbit coupling, which is strong on Ru, and can change which is lowest.", "r²SCAN can give a metal moments that are too large, or that the real one lacks, and can choose the wrong order."], "caution": "Some of these results are doubtful; see the notes after them.", "structure": {"cell": {"a": 6.344, "c": 6.286}, "sites": [["Ru", "4a", 0, 0, 0], ["Ir", "4a", 0, 0, 0.4986], ["O", "8b", 0, 0.1926, 0.7502], ["O", "8b", 0, 0.1926, 0.2484]], "relaxed_in": "r²SCAN", "starting_structure": "a calculated one from the Open Quantum Materials Database"}, "values": {"magnetic_order": "antiferromagnetic", "kind_of_order_is_decided_in_this_method": true, "net_moment_μB_per_formula_unit": 0.0, "site_moments_μB": {"Ru": [0.68, -0.68], "Ir": [0.15, -0.15]}, "with_spin_orbit": {"sizes_of_spin_moments_μB": {"Ru": 0.65}}, "without_it_on_the_same_k_points": {"sizes_of_spin_moments_μB": {"Ru": 0.67}}, "list_of_orders": [{"order": "the ground state's order (spins opposed in all of the Ru–Ru pairs at 3.54 Å)", "energy_meV_per_magnetic_atom": -31}, {"order": "spins opposed in 3/4 of the Ru–Ru pairs at 3.54 Å (0.4 μB on Ru)", "energy_meV_per_magnetic_atom": -5.7}, {"order": "no moments", "energy_meV_per_magnetic_atom": 0}]}, "ground_state": {"method": "r²SCAN", "program": "dft", "energy_above_hull_meV_per_atom": 0}, "notes_on_the_results": {"notes": ["By their coarse meshes of k-points, the list's energies can be several meV off.", "Spins are opposed in all of the Ru–Ru pairs at 3.54 Å. The spins form alternating (110) layers, 2.2 Å apart.", "This is the lowest state found from nine collinear starts. The list's distances and energies, per Ru, are from rougher runs with fewer k-points, on the structure relaxed from parallel spins. With the two compared states relaxed and with the full k-points, this state lies 35 meV per Ru below the state without moments.", "Spin–orbit coupling takes the ground state's density of states at the Fermi level from 0.23 to 0.28 per eV per atom."]}}